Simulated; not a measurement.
{"formula": "Mg6Ir5In", "space_group": "Cmmm", "property": "orbital make-up of the electronic states", "method": {"name": "r²SCAN, with Löwdin's projections of the states", "program": "our DFT code", "known_error": "In our tests on 61 crystals, our DFT code and VASP agreed within 0.05 eV on a centre and 1 point on a share nine times in ten, but another choice of orbitals often changes a share by 10 to 60% of itself, and typically moves a centre by 0.1 eV, or by 0.3 for an early metal's d and 0.7 for a metal's p."}, "notes": ["Our DFT code projects the states on free atoms' orbitals, made orthogonal by Löwdin's method, and our own script averages over energy, so counts and shares are approximate.", "A shell's centre is the mean energy of the middle 80% of its filled states, over all its element's atoms, and its marks are the means around their 10% and 90% points. Its count includes its share of the bonds, so a formally empty shell has one too.", "Energies are from the Fermi level, and states are counted down to −12 eV, or −17 for In 5s and In 5p. A shell may have gaps between its marks, so its centre is a mean and needn't be a level. Weight in a distant band can pull a mark far out, and the centre too.", "Densities of states are of both spins, and are converged to about 5%, except beside narrow peaks and in dips. Those at the Fermi level are averaged over about 0.1 eV, so beside a steep edge they take in its tail.", "The rest of the states lies in shells that aren't named, such as most elements' outer s, or in no orbital, as between the atoms. Most metals' empty p shells aren't projected on, so their neighbours' counts and shares take in part of that weight.", "These states are calculated without spin–orbit coupling, which would split In 5p and Ir 5d."], "structure": {"cell": {"a": 4.415, "b": 13.28, "c": 6.337}, "sites": [["Mg", "4k", 0, 0, 0.2285], ["Mg", "8n", 0, 0.3249, 0.2396], ["Ir", "2b", 0.5, 0, 0], ["Ir", "4i", 0, 0.1635, 0], ["Ir", "4j", 0, 0.1599, 0.5], ["In", "2c", 0.5, 0, 0.5]], "relaxed_in": "r²SCAN", "starting_structure": "a calculated one from the Alexandria database"}, "values": {"filled_shells": {"Ir 5d": {"electrons_per_atom": 8.6, "centre_eV": -2.05, "lower_mark_eV": -3.8, "upper_mark_eV": -0.7}, "In 5s": {"electrons_per_atom": 1.4, "centre_eV": -6.55, "lower_mark_eV": -8.5, "upper_mark_eV": -2.4}, "In 5p": {"electrons_per_atom": 2.9, "centre_eV": -3.37, "lower_mark_eV": -6.1, "upper_mark_eV": -0.8}}, "states_at_the_fermi_level_per_eV_per_atom": 0.29, "mean_states_per_eV_per_atom_in_ranges_from_the_fermi_level": {"−1.5 to 0 eV": 1.05, "−0.3 to 0 eV": 0.37, "0 to 0.3 eV": 0.28, "0 to 1.5 eV": 0.26}, "shares_at_the_fermi_level_percent": {"Ir 5d": 54, "In 5p": 9, "In 5s": 2, "the rest": 35}, "states_at_the_fermi_level_per_eV_per_atom_of_its_element": {"Ir 5d": 0.38, "In 5s": 0.066, "In 5p": 0.3}}, "ground_state": {"method": "r²SCAN", "program": "our DFT code", "energy_above_hull_meV_per_atom": 62, "magnetic_order": "none"}, "notes_on_the_results": {"notes": ["Within 1.5 eV of the Fermi level the density of states, per eV and atom and averaged over about 0.1 eV, is highest (1.67) at −1.40 eV. It stays above half of that from −2.28 to −0.53 eV, which reaches beyond those 1.5 eV. Within 1.5 eV of the Fermi level it is lowest (0.23) at +0.55 eV.", "The remaining notes are on the crystal's structure and ground state.", "The crystal's relaxation began in space group P2/m with 12 atoms in the primitive cell, and ended within 0.03 Å of the higher symmetry of space group Cmmm."]}, "run_times": {"this_property": ["Our DFT code, r²SCAN single point with density of states (12 atoms, 324 k-points, 1,760-point k-mesh for the density of states): 35 s on 16 vCPUs (AMD EPYC)."]}}